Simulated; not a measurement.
{"formula": "CsCoRuF6", "space_group": "P-1", "property": "band gap", "method": {"name": "HSE06, without phonons or spin–orbit coupling", "program": "dft", "known_error": "In our tests on 44 magnetic insulators of 3d metals, HSE06 missed the measured gap, mostly an edge of absorption, by 0.7 eV on average, and was usually too wide."}, "notes": ["An atomic sphere holds only a third to three quarters of a 4d or 5d ion's spin.", "Coordinates of k are in the reciprocal axes of the conventional cell.", "The remaining notes are on the crystal's structure and ground state.", "The crystal's structure is within 0.1 Å of space group C2/m.", "r²SCAN+U can choose the wrong magnetic order, or give one to a crystal that really has none.", "With a U, an order of the d orbitals can distort a crystal far more than it really does."], "caution": "The crystal's structure or ground state is in some doubt; see the notes after the results.", "values": {"band_gap_eV": 2.5, "gap_type": "direct", "valence_top_at": "Γ", "conduction_bottom_at": "Γ", "least_direct_gap_eV": 2.5, "sizes_of_the_largest_moments_within_atomic_spheres_μB": {"Co": 2.63, "Ru": 0.64}}, "structure": {"cell": {"a": 7.388, "b": 7.417, "c": 7.42, "alpha": 60.23, "beta": 60.54, "gamma": 60.37}, "sites": [["Cs", "2i", 0.3796, 0.3702, 0.3677], ["Co", "1a", 0, 0, 0], ["Co", "1d", 0.5, 0, 0], ["Ru", "1b", 0, 0, 0.5], ["Ru", "1c", 0, 0.5, 0], ["F", "2i", 0.0625, 0.6715, 0.0851], ["F", "2i", 0.0656, 0.0827, 0.6713], ["F", "2i", 0.0905, 0.671, 0.6715], ["F", "2i", 0.3169, 0.93, 0.3271], ["F", "2i", 0.3175, 0.3275, 0.9319], ["F", "2i", 0.3187, 0.9288, 0.9327]], "relaxed_in": "r²SCAN+U (U = 2.3 eV on Co)", "starting_structure": "a calculated one from the Alexandria database"}, "ground_state": {"method": "r²SCAN+U", "program": "dft", "energy_above_hull_meV_per_atom": 30, "band_gap_eV": 0.66, "magnetic_order": "ferrimagnetic", "kind_of_order_is_decided_in_this_method": false}, "notes_on_the_results": {"notes": ["Both edges belong to the majority spin.", "The conduction bands are as low at the zone-boundary point k = (0, 0.5, 0.5), to within 0.01 eV.", "The remaining notes are on the crystal's structure and ground state.", "The crystal's relaxation began in space group Imma with 18 atoms in the primitive cell, and didn't keep that symmetry.", "The magnetic order is undecided, since the lowest states are too close to rank with confidence.", "The ground state leaves out spin–orbit coupling, which is strong on Ru, and can change or remove the moments, and with them the order and any gap."]}, "run_times": {"this_property": ["HSE06 single point with band energies, with its SCF unconverged (18 atoms, 3×3×3 k-mesh, bands at 8 k-points, spin-polarised): 2.1 min on 16 vCPUs (Intel Xeon).", "HSE06 single point with band energies (18 atoms, 3×3×3 k-mesh, bands at 8 k-points, spin-polarised): 33 min on 16 vCPUs (Intel Xeon).", "Together these used 9.3 vCPU-hours."]}}